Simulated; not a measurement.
{"formula": "Hg3Tl2S2", "space_group": "Cmmm", "property": "electric field gradients and quadrupole couplings", "method": {"name": "r²SCAN+rVV10", "program": "dft", "known_error": "These runs use's own PAW data, which differ from the ground state's."}, "notes": ["The gradients are for atoms at rest. Vzz is the tensor's principal value of largest size. A coupling is the size of eQVzz/h, for the isotope's tabulated quadrupole moment Q (Stone, IAEA, INDC(NDS)-0833, 2021). A site's number counts its element's sites in the structure's order.", "Spin–orbit coupling is left out, which can move the gradients at and beside Hg and Tl. In our tests it moved some heavy elements' by next to nothing, and Bi's in Bi₂Se₃ by over half."], "caution": "The crystal's structure or ground state is in some doubt; see the notes after the results.", "structure": {"cell": {"a": 3.916, "b": 28.107, "c": 3.834}, "sites": [["Hg", "2a", 0, 0, 0], ["Hg", "4i", 0, 0.2066, 0], ["Tl", "4j", 0, 0.3732, 0.5], ["S", "4i", 0, 0.0823, 0]], "relaxed_in": "r²SCAN+rVV10", "starting_structure": "a calculated one from the Alexandria database"}, "values": {"sites": {"Hg1": {"Vzz_1e21_V_per_m2": -77.4, "asymmetry": 0.01, "Vzz_axis": "along b (towards a neighbouring S)", "isotope": "201Hg", "quadrupole_coupling_size_MHz": 724, "highest_NQR_line_MHz": 362}, "Hg2": {"Vzz_1e21_V_per_m2": 7.28, "asymmetry": 0.56, "Vzz_axis": "along c", "isotope": "201Hg", "quadrupole_coupling_size_MHz": 68.1, "highest_NQR_line_MHz": 35.8}, "Tl": {"Vzz_1e21_V_per_m2": 1.23, "asymmetry": 0.35}, "S": {"Vzz_1e21_V_per_m2": 13.4, "asymmetry": 0.08, "isotope": "33S", "quadrupole_coupling_size_MHz": 22.4, "highest_NQR_line_MHz": 11.2}}}, "ground_state": {"method": "r²SCAN+rVV10", "program": "dft", "energy_above_hull_meV_per_atom": 96, "magnetic_order": "none"}, "notes_on_the_results": {"notes": ["We haven't compared a gradient at Hg1, Hg2 and Tl with measurement, so the known error doesn't cover it.", "The remaining notes are on the crystal's structure and ground state.", "In r²SCAN+rVV10, a gap as narrow as this crystal's is often half the real one, or less."]}, "run_times": {"this_property": ["r²SCAN+rVV10 single point with electric field gradients (7 atoms, 192 k-points): 36 s on 4 vCPUs (Intel Xeon)."]}}